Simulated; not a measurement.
{"formula": "Rb2ZrAt6", "space_group": "Fm-3m", "property": "spin–orbit splittings at the band edges", "method": {"name": "r²SCAN with spin–orbit coupling", "program": "dft", "known_error": "In our tests on 11 semiconductors with no atom heavier than tellurium, r²SCAN's split-off energies were typically 5% under the measured ones (in Carrier and Wei, arXiv:cond-mat/0403409), while its gaps are usually too narrow, and its spin splittings have had only one test against measurement (Sakano et al., arXiv:1205.3005)."}, "notes": ["The bands, and so the gap, were made self-consistent with spin–orbit coupling, with no atom moved.", "The crystal has an inversion, which with time reversal keeps every level twofold, so no band's spins are split.", "The remaining notes are on the crystal's structure and ground state.", "Nearly all the compounds of At from which the hull is built are copies of like elements' compounds, so a missing competing phase is likelier than usual.", "Spin–orbit coupling, left out unless a result names it, is strong in At. In our r²SCAN tests it raised four astatides' formation energies by 0.2 eV per At atom, lowered KAtF₄'s by as much, and narrowed the astatides' gaps by up to 0.9 eV.", "The gap in r²SCAN+rVV10 is typically 20 to 30% too narrow, by our tests.", "With spin–orbit coupling a gap in r²SCAN+rVV10 is usually too narrow, so it needn't be nearer the real one than the gap without."], "structure": {"cell": {"a": 11.788}, "sites": [["Rb", "8c", 0.25, 0.25, 0.25], ["Zr", "4a", 0, 0, 0], ["At", "24e", 0.2508, 0, 0]], "relaxed_in": "r²SCAN+rVV10", "starting_structure": "a guess, made by putting other elements into another crystal's structure, with its cell estimated from like compounds, by learned potentials and a fit to DFT's volumes"}, "values": {"r²SCAN_gap_without_the_coupling_eV": 1.57, "r²SCAN_gap_with_the_coupling_eV": 1.07, "valence_top_at": "Γ", "conduction_bottom_at": "X", "valence_spin_splitting_meV": 0, "valence_spin_splitting_coefficient_α_eV_Å": 0, "conduction_spin_splitting_meV": 0, "conduction_spin_splitting_coefficient_α_eV_Å": 0}, "ground_state": {"method": "r²SCAN+rVV10", "program": "dft", "energy_above_hull_meV_per_atom": 0, "magnetic_order": "none"}, "notes_on_the_results": {"notes": ["Without the coupling, the valence edge at Γ is a threefold level. With it, the second pair of levels there lies under 1 meV lower than the first, and the third 113 meV lower. The closest fit to one threefold level has a split-off energy of 113 meV. That doesn't count as a value, since without the coupling another level lies only 287 meV beyond it, and may be among those pairs.", "Without the coupling, the conduction edge isn't a threefold level that lies clear of the other bands, so it gets no split-off energy."]}, "run_times": {"this_property": ["r²SCAN single point, 2 runs (9 atoms): 12 s (3×3×3 k-mesh) and 22 s (5×5×5 k-mesh) on 4 vCPUs (Intel Xeon).", "r²SCAN single point with band energies, 2 runs (9 atoms, 3×3×3 k-mesh): 21 s (bands at 10 k-points) and 26 s (bands at 22 k-points) on 4 vCPUs (Intel Xeon).", "r²SCAN+SOC single point with band energies (9 atoms, 3×3×3 k-mesh, with a search for the band edges over many further k-points): 3.5 min on 16 vCPUs (Intel Xeon).", "Together these used 62 vCPU-minutes."]}}